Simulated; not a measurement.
{"formula": "RbZnF3", "space_group": "P6_3/mmc", "property": "orbital make-up of the electronic states", "method": {"name": "r²SCAN, with Löwdin's projections of the states", "program": "our DFT code", "known_error": "In our tests on 61 crystals, our DFT code and VASP agreed within 0.05 eV on a centre and 1 point on a share nine times in ten, but another choice of orbitals often changes a share by 10 to 60% of itself, and typically moves a centre by 0.1 eV, or by 0.3 for an early metal's d and 0.7 for a metal's p."}, "notes": ["Our DFT code projects the states on free atoms' orbitals, made orthogonal by Löwdin's method, and our own script averages over energy, so counts and shares are approximate.", "A shell's centre is the mean energy of the middle 80% of its filled states, over all its element's atoms, and its marks are the means around their 10% and 90% points. Its count includes its share of the bonds, so a formally empty shell has one too.", "What a shell has below the lowest energy that is counted, as in the 2s bands of N, O and F, is left out, so its count can be short.", "In our tests against measurement (in arXiv:1505.05245 and arXiv:2007.11150), r²SCAN put the d states of Zn and Cd 1.6 to 3.2 eV too high.", "Energies are from the valence-band top, and states are counted down to −12 eV, or −17 for Rb 4p and Zn 3d. A shell may have gaps between its marks, so its centre is a mean and needn't be a level. Weight in a distant band can pull a mark far out, and the centre too.", "The shares of the highest filled and the lowest empty state are means over any states that are degenerate with them. Those within 0.3 eV can differ, since a flatter band nearby can outweigh that state.", "These states are calculated without spin–orbit coupling, which would split Rb 4p.", "The remaining notes are on the crystal's structure and ground state.", "The gap of a halide in r²SCAN is typically 25 to 35% too narrow, by our tests."], "caution": "Some of these results are doubtful; see the notes after them.", "structure": {"cell": {"a": 5.889, "c": 14.405}, "sites": [["Rb", "2b", 0, 0, 0.25], ["Rb", "4f", "1/3", "2/3", 0.0957], ["Zn", "2a", 0, 0, 0], ["Zn", "4f", "1/3", "2/3", 0.6536], ["F", "6h", 0.5167, 0.0334, 0.25], ["F", "12k", 0.1656, 0.3312, 0.5799]], "relaxed_in": "r²SCAN", "starting_structure": "a measured one from the Crystallography Open Database"}, "values": {"filled_shells": {"Rb 4p": {"electrons_per_atom": 6.0, "centre_eV": -7.6, "lower_mark_eV": -7.8, "upper_mark_eV": -7.1}, "Zn 3d": {"electrons_per_atom": 10.0, "centre_eV": -3.09, "lower_mark_eV": -4.6, "upper_mark_eV": -1.0}, "F 2p": {"electrons_per_atom": 5.8, "centre_eV": -2.29, "lower_mark_eV": -4.6, "upper_mark_eV": -0.9}}, "shares_within_0.3_eV_of_the_valence_band_top_percent": {"F 2p": 60, "Zn 3d": 39, "the rest": 1}, "shares_within_0.3_eV_of_the_conduction_band_bottom_percent": {"F 2p": 4, "the rest": 96}, "shares_of_the_highest_filled_state_percent": {"F 2p": 61, "Zn 3d": 39, "the rest": 1}, "shares_of_the_lowest_empty_state_percent": {"F 2p": 3, "the rest": 97}}, "ground_state": {"method": "r²SCAN", "program": "our DFT code", "energy_above_hull_meV_per_atom": 0, "magnetic_order": "none"}, "notes_on_the_results": {"notes": ["The highest energy at which Rb 4p holds most of the states is −7.35 eV, and the next band begins 1.85 eV above that.", "The rest of the states lies in shells that aren't named, such as most elements' outer s, or in no orbital, as between the atoms. At the conduction-band bottom it is so large that the named shells are a poor description. Most metals' empty p shells aren't projected on, so their neighbours' counts and shares take in part of that weight."]}, "run_times": {"this_property": ["Our DFT code, r²SCAN single point with density of states (30 atoms, 75 k-points, 484-point k-mesh for the density of states): 34 s on 16 vCPUs (AMD EPYC)."]}}